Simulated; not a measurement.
{"property": "adsorption energy", "adsorbate": "AlMe3", "adsorbate_name": "trimethylaluminium", "adsorbate_formula": "C3H9Al", "surface": "bare amorphous Al₂O₃", "series": ["Adsorption of the methylaluminium chlorides on bare amorphous Al₂O₃, changing the number of Cl", "Adsorption of compounds of Al on bare amorphous Al₂O₃, changing the ligands", "Adsorption of the compounds MMe3 on bare amorphous Al₂O₃, changing the central atom M", "Adsorption of AlMe3 on bare Al₂O₃, changing its form and face", "Adsorption of AlMe3 on amorphous Al₂O₃, changing how the surface is ended"], "definition": "The energy of the slab with one adsorbate, less those of the relaxed clean slab and the free adsorbate, so that a negative one means binding. It has no zero-point, thermal or spin–orbit term.", "method": "Plane-wave PAW DFT, with a dipole correction and Gaussian smearing of 0.01 eV, extrapolated to none. r²SCAN+rVV10 relaxed the slabs at a cutoff of 570 eV with the Γ point. rev-vdW-DF2, RPBE-D3, HSE06-D3 and ωB97M-V are self-consistent single points on those structures, at 510 eV (570 for ωB97M-V). D3 is the dftd3 library's, with zero damping for RPBE and Becke–Johnson damping for HSE06. The free adsorbate is in a box, at Γ, relaxed from a conformer that the learned potential OrbMol chose. The DFT code's cutoffs are the middle of a smooth edge, and its single points have its search for lower electronic states. The slab's runs have no spin, and that with the adsorbate was tested for a magnetic state.", "slab": "The slab was cut from a glass that the learned potential PET-MAD-S 1.6 quenched from the melt, and that r²SCAN+rVV10 relaxed to zero stress. Its lower part is held, and carries three split water molecules. That potential placed the water, and annealed the slab, and r²SCAN+rVV10 then chose among several forms. Its cell has 36 Al, 57 O and 6 H, and one adsorbate on one side, which is 0.90 per nm².", "search": "The learned potential PET-MAD with D3 and another learned potential proposed poses from 240 starts and 48 further moves. DFT took a few steps in 12 trials, and went on to relax 6. The search was for the whole molecule, and didn't look for its reactions, whose products may lie much lower. Starts were put in contact, so a barrier may lie between the gas and a structure here.", "known_errors": "Against 25 measured energies of small molecules on bare MgO, TiO₂ and ZnO, r²SCAN+rVV10 passed our check. It missed them by 0.12 eV on average (20% of their mean), always binding too strongly, and changes between like cases by 0.08 eV (23%). The other methods' errors in the energies were 9% in rev-vdW-DF2, 17% in RPBE-D3, 24% in HSE06-D3 and 19% in ωB97M-V. None of those adsorbates had Al, so this case counts as unchecked. In 76 adsorptions of molecules on silicon and, less often, its oxide and nitride, mostly weak ones, the mean differences from our values corrected to CCSD(T) were 8% (0.05 eV) for r²SCAN+rVV10, 10% for rev-vdW-DF2, 12% for ωB97M-V, 15% for RPBE-D3 and 17% for HSE06-D3. In 70 random cases, two searches that were at least as thorough as this one differed by over 0.05 eV in five (by up to 1.2 eV, or about 50%), and in a sixth only one of them found a minimum with the molecule whole. So a lower structure is missed in a few per cent or more. In 25 cases, 1.3 to 2 times the area moved the energy by 0.02 eV on average (1%), and 0.19 at most. In 27 cases on nine crystalline faces, a slab half as thick again moved it by 0.01 eV on average (1%) and 0.08 at most, but on rutile TiO₂(110) the thickness moved it by up to 0.3 eV (12%). ", "notes": ["This is one patch of 1.1 nm² of one glass, whose sites differ from each other and from other patches'.", "The energies count from a single molecule, but its vapour can be largely dimers or larger clusters, from which it would bind less strongly."], "adsorption_energy_eV": {"r²SCAN+rVV10": -2.61, "rev-vdW-DF2": -2.33, "RPBE-D3": -2.25, "HSE06-D3": -2.68, "ωB97M-V": -2.54}, "agreement": "The 5 functionals agree on the sign. They span 0.43 eV, or 16% of r²SCAN+rVV10's value.", "the_same_from_half_of_Al2Me6_eV": {"r²SCAN+rVV10": -2.05, "rev-vdW-DF2": -1.89, "RPBE-D3": -1.84, "HSE06-D3": -2.16, "ωB97M-V": -2.05}, "lower_product_from_another_start": {"about": "So in r²SCAN+rVV10 the whole adsorbate is at best metastable. The barrier to this wasn't calculated and may be high, and other products may lie lower.", "binding": "It is split into C2H6Al (bonded to the surface's Al and O) and CH3 (bonded to the surface's Al). Within the adsorbate 1 Al–C bond opened. Within the slab 1 Al–O bond formed.", "energy_from_the_same_zero_eV": {"r²SCAN+rVV10": -3.16, "rev-vdW-DF2": -2.85, "RPBE-D3": -2.7, "HSE06-D3": -3.21, "ωB97M-V": -3.11}}, "log10_of_the_desorption_rate_per_s": {"about": "Only an estimate, which takes the binding energy for the barrier. Its prefactor of 1e16 per second is assumed, and could be off by two or three powers of ten. Each 0.1 eV of error in the energy is about another, and r²SCAN+rVV10 mostly binds too strongly, so the true rate is probably higher, and may lie outside the range. A reaction may come first.", "150 °C": {"r²SCAN+rVV10": -15, "range_over_the_functionals": [-16, -11]}, "300 °C": {"r²SCAN+rVV10": -7, "range_over_the_functionals": [-8, -4]}}, "in_r²SCAN+rVV10": {"geometry": {"about": "A bond here is a distance within 0.4 Å of the sum of two covalent radii, or 0.3 Å with H.", "binding": "Its Al is bonded to 1 O of the surface; 1 of its C is bonded to 1 Al of the surface.", "bonds_to_the_surface": {"adsorbate Al (which had bonds to 3 C) to surface O (which had bonds to 2 Al)": {"ang": [1.8], "bond_index_ICOBI": [0.51]}, "adsorbate C (which had bonds to 1 Al and 3 H) to surface Al (which had bonds to 3 O)": {"ang": [2.05], "bond_index_ICOBI": [0.52]}}, "height_of_its_lowest_Al_over_the_outermost_O_ang": 1.8, "its_most_changed_bonds_free_and_adsorbed_ang": {"Al–C": [[1.953, 2.264], [1.953, 1.948], [1.953, 1.955]]}, "angles_free_and_adsorbed_deg": {"at its bonded Al": [[120.0, 120.0, 120.0], [101.7, 111.3, 124.0]]}, "largest_move_in_the_slab_but_for_H_ang": {"Al": 0.43}, "shortest_distance_to_its_periodic_images_ang": 5.41}, "parts_of_the_energy_eV": {"straining_the_slab": 0.8, "straining_the_adsorbate": 1.46, "between_its_periodic_images_without_the_slab": 0.0, "joining_the_two_in_those_shapes": -4.87}, "rVV10's_term_within_the_whole_eV": -0.26, "bader_charges_e": {"net_on_the_adsorbate's_atoms": 0.05, "at_its_closest_bonds_before_and_after": {"adsorbate Al (which had bonds to 3 C)": [2.35, 2.43], "surface O (which had bonds to 2 Al)": [-1.68, -1.74], "adsorbate C (which had bonds to 1 Al and 3 H)": [-0.75, -0.86], "surface Al (which had bonds to 3 O)": [2.54, 2.55]}}, "dipole_of_the_free_adsorbate_debye": 0.0, "shift_of_the_vacuum_level_on_adsorption_eV": -0.33, "other_relaxed_structures": [{"binding": "Its Al is bonded to 1 O of the surface. Within the slab 1 Al–O bond formed.", "closest_bonds": ["adsorbate Al (which had bonds to 3 C) to surface O (which had bonds to 2 Al), 1.92 Å"], "energy_from_the_same_zero_eV": -1.86}], "structure": {"about": "In Å, from the slab's nearest atom, with z along the outward normal.", "cell_ang": [[10.363, 0.0, 0.0], [-0.074, 10.699, 0.0], [0.0, 0.0, 31.0]], "adsorbate": ["Al -0.02 0.08 1.80", "C -1.00 -1.45 2.53", "H -1.09 -1.43 3.62", "H -0.54 -2.41 2.25", "H -2.03 -1.48 2.15", "C -0.15 1.89 2.51", "H -1.18 2.25 2.48", "H 0.46 2.60 1.94", "H 0.17 1.96 3.56", "C 2.21 -0.28 1.84", "H 1.75 -0.76 2.72", "H 2.97 -1.04 1.59", "H 2.75 0.59 2.23"], "nearest_atoms_of_the_slab": ["O 0.00 0.00 0.00", "Al 1.77 0.07 -0.13", "O 2.32 -1.24 -1.23", "O -0.06 -2.55 -0.68", "O 2.72 1.36 -0.70", "Al -1.07 -1.10 -1.01", "O -2.67 -2.14 -1.19", "Al 3.99 -1.40 -1.70", "O 5.13 -0.08 -1.19", "O -0.15 4.88 -0.91", "O 4.60 -2.91 -1.23", "O -2.30 0.28 -1.23"]}}, "orbital_levels_from_the_vacuum_eV": {"about": "A thin slab's edges differ from a thick crystal's, and may be those of either face. An empty level within 1.2 eV of the vacuum is left out.", "r²SCAN+rVV10": {"clean_slab_over_the_whole_zone": {"highest_filled": -7.2, "lowest_empty": -2.87}, "free_adsorbate": {"highest_filled": -6.51}, "with_the_adsorbate_on_the_mesh": {"highest_filled": -6.42, "lowest_empty": -2.55, "shares_of_those_on_the_adsorbate": [0.93, 0.02]}}, "HSE06": {"clean_slab_over_the_whole_zone": {"highest_filled": -8.03, "lowest_empty": -2.64}, "free_adsorbate": {"highest_filled": -7.15}, "with_the_adsorbate_on_the_mesh": {"highest_filled": -7.05, "lowest_empty": -2.32, "shares_of_those_on_the_adsorbate": [0.94, 0.02]}}}, "runs_below": "They are those on the slab with its adsorbate, and any that ran out of memory. The references' had like inputs, and are left out with their warnings. The first steps were stopped after six on purpose, which the DFT code can call a failure.", "run_times": ["relaxations with a learned potential, and not DFT (112 atoms): 43 s on one shared H100.", "search for poses with the learned potential PET-MAD-S 1.6.0 and D3 (112 atoms): 2,227 s on 16 vCPUs (AMD EPYC).", "r²SCAN+rVV10 first steps from several poses in the DFT code, 4 runs (112 atoms): 173 to 343 s each on 8 vCPUs (AMD EPYC, Intel Xeon).", "r²SCAN+rVV10 relaxation, 6 runs (112 atoms): 29 to 200 s each on 8 vCPUs (AMD EPYC, Intel Xeon).", "r²SCAN+rVV10 single point, 3 runs (112 atoms): 114 to 164 s each on 8 vCPUs (AMD EPYC, Intel Xeon).", "rev-vdW-DF2 and RPBE single points, 2 runs (112 atoms): 38 to 41 s each on 8 vCPUs (AMD EPYC).", "HSE06 single point, 2 runs (112 atoms): 12 to 14 s each on one H200.", "ωB97M-V single point, 2 runs (112 atoms): 16 to 22 s each on one H200.", "run in the DFT code that needed more memory: 50 s on 8 vCPUs (AMD EPYC)."]}